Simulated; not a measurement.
{"formula": "SrPtN", "space_group": "P4/mmm", "property": "optical response and colour of a metal", "method": {"name": "r²SCAN", "program": "dft", "known_error": "In our tests on 21 metals, its reflectance near 633 nm missed the measured one by 4 percentage points in the median, but by 19 to 28 in copper, TiN and AuAl₂, and in an earlier test by 38 in VN."}, "notes": ["The spectrum is that of independent particles, without local fields or spin–orbit coupling. The free electrons' damping isn't calculated, but taken as 0.1 eV. The transitions between bands are smeared by 0.1 eV, and their lifetimes, which would smooth peaks and dips, are left out.", "The lowest plasmon is taken as the first energy at which ε₁ rises through zero with an ε₂ under 2, or under 5 if that zero is sharp. The strongest peak of energy loss can lie far higher."], "caution": "Some of these results are doubtful; see the notes after them.", "values": {"unscreened_plasma_energy_of_free_electrons_eV": 5.38, "least_unscreened_plasma_energy_over_polarisations_eV": 1.83, "polarisation_of_plasmon_and_onset": "along c", "lowest_plasmon_eV": 4.01, "interband_onset_eV": 0.79, "width_of_clear_window_above_plasmon_eV": 0.0, "reflectance_percent": {"450 nm": 48, "550 nm": 47, "633 nm": 45, "650 nm": 45}, "permittivity_at_633_nm": {"ε1": -1.3, "ε2": 2.4}, "interband_ε2": {"0.5 eV": 6.0, "0.75 eV": 1.6, "1 eV": 3.0, "1.25 eV": 3.7, "1.5 eV": 2.6, "2 eV": 1.9, "3 eV": 4.4, "5 eV": 4.3}, "plasmonic_quality_−ε1/ε2_at_633_nm": 0.54, "colour_CIELAB": {"L*": 74, "a*": -1, "b*": -1, "C*": 2}, "sunlight_absorbed_by_an_opaque_piece_percent": 53, "daylight_through_a_10_nm_film_percent": 53, "width_of_hyperbolic_range_eV": 2.58, "absorption_of_a_small_sphere_in_water_um2_per_um3": {"400 to 700 nm": 16, "700 to 1350 nm": 2.2}, "mean_interband_ε2_from_800_to_2500_nm": 3.0}, "structure": {"cell": {"a": 3.87, "c": 3.808}, "sites": [["Sr", "1a", 0, 0, 0], ["Pt", "1d", 0.5, 0.5, 0.5], ["N", "1c", 0.5, 0.5, 0]], "relaxed_in": "r²SCAN", "starting_structure": "a calculated one from the Alexandria database"}, "ground_state": {"method": "r²SCAN", "program": "dft", "energy_above_hull_meV_per_atom": 21, "magnetic_order": "none"}, "notes_on_the_results": {"notes": ["A reflectance is a flat surface's at normal incidence, and the colour is that of its mirror reflection in daylight. They and ε are means over polarisations. The film is free-standing, and the sunlight is AM1.5G. The sphere is far smaller than the wavelength, and a value for a range is a mean over photon energy.", "The crystal is so anisotropic that the film is calculated from the whole tensor of ε, and not from its mean. The film's value is the daylight that passes through flat grains which are much wider than the wavelength, averaged over all their orientations, for unpolarised light that falls face on. A single crystal 10 nm thick would pass 40 to 70%, depending on its orientation. A film whose grains are far smaller than its thickness would pass 49%, by Bruggeman's effective medium. We haven't tested either model of the grains against a measured film, and grains of a size between them can give a value outside both.", "The free electrons' plasma energy is 5.38 eV (1.8 across c and 8.9 along c). The plasmon is given for light polarised along c, where the crystal conducts best. With the transitions between bands, the lowest plasmon lies at 4.01 eV, where that polarisation's ε₁ rises through zero and ε₂, with the free electrons' part, is 1.3. By axis, the lowest plasmons are: 0.83 eV across c and 4.01 eV along c.", "Up to 8 eV, the mean ε₂ of the transitions between bands has local peaks of 4.0 at 1.2 eV, 7.2 at 3.7 eV and 5.0 at 7.5 eV. For light polarised along c, the ε₂ of the transitions between bands first reaches 1 at 0.79 eV. It is over 1 at the plasmon, so no clear window, in which it would stay under 1, opens there.", "At 633 nm, by axis, ε is 7.0 + 2.1i across c and −18 + 2.9i along c. Depending on the polarisation, it reflects 22% across c and 93% along c, a contrast of 71 points.", "Between 0.5 and 5 eV, a small sphere of it in water absorbs with its most prominent peak at 3.22 eV, where its cross-section for each volume is 90 μm² per μm³ and ε is −3.4 + 1.4i for the polarisation that absorbs most. The sphere's plasmon needs ε₁ near −3.5 and a small ε₂.", "From 0.88 eV to 3.46 eV the crystal is hyperbolic: ε₁ is negative for one polarisation and positive for another, and in both larger in size than ε₂. The loss matters least at 1.03 eV, where ε is 3.9 + 0.97i across c and −64 + 16i along c. Its lower end is set by the positive ε₁, and just beyond it ε is 0.96 + 1.2i across c. Its upper end is set by the positive ε₁, and just beyond it ε is 7.5 + 7.6i across c.", "Its free electrons move almost only along one direction. Such a metal often opens a gap by a Peierls distortion, which needs a larger cell or less symmetry than the relaxation allows.", "The remaining notes are on the crystal's structure and ground state.", "The crystal lies 21 meV per atom above another structure of this formula, one from Alexandria in space group P4_2/mmc."]}, "run_times": {"this_property": ["r²SCAN single point with independent-particle optics (3 atoms, 1,008 k-points, 252-point k-mesh for the optics, 45 bands, k·p interpolation between the k-points): 20 s on 4 vCPUs (AMD EPYC)."]}}